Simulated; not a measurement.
{"formula": "CoRhIr", "space_group": "P3m1", "property": "altermagnetism and spin splitting", "method": {"name": "r²SCAN", "program": "dft", "known_error": "Its classing of a given order agreed with a second analysis for all 137 antiferromagnets in our tests, so it is as sure as the calculated order and structure."}, "notes": ["The values leave out spin–orbit coupling.", "The remaining notes are on the crystal's structure and ground state.", "r²SCAN puts the magnetic metals Cr, Fe and Co too low in energy beside many of their compounds, so one that has been made can seem unstable, most of all where that element is among its competing phases.", "r²SCAN can give a metal moments that are too large, or that the real one lacks, and can choose the wrong order."], "structure": {"cell": {"a": 2.666, "c": 6.405}, "sites": [["Co", "1a", 0, 0, 0], ["Rh", "1b", "1/3", "2/3", 0.3226], ["Ir", "1c", "2/3", "1/3", 0.6775]], "relaxed_in": "r²SCAN", "starting_structure": "a calculated one from the Alexandria database"}, "values": {"is_altermagnet": false, "largest_spin_moment_within_a_sphere_μB": 2.1}, "ground_state": {"method": "r²SCAN", "program": "dft", "energy_above_hull_meV_per_atom": 58, "magnetic_order": "antiferromagnetic"}, "notes_on_the_results": {"notes": ["In the calculated order, spins are parallel out to 5.33 Å, and opposed in all of the Co–Co pairs at 6.40 Å and in all at 6.94 Å. The real crystal's pattern can be another.", "It isn't an altermagnet, since a translation takes one spin's atoms to the other's, which makes the two spins' bands the same at every k-point. None of the orders that were searched is one."]}}